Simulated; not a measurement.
{"formula": "Rb3Na2LiI6", "space_group": "C2/m", "property": "electric field gradients and quadrupole couplings", "method": {"name": "r²SCAN+rVV10", "program": "dft", "known_error": "In our tests on 74 crystals, 83 quadrupole couplings of various elements lay typically 10% from the measured ones, and within 25% four times in five, though small ones can be far off."}, "notes": ["The gradients are for atoms at rest. Vzz is the tensor's principal value of largest size. A coupling is the size of eQVzz/h, for the isotope's tabulated quadrupole moment Q (Stone, IAEA, INDC(NDS)-0833, 2021). A site's number counts its element's sites in the structure's order.", "Spin–orbit coupling is left out, which can move the gradients at and beside I. In our tests it moved some heavy elements' by next to nothing, and Bi's in Bi₂Se₃ by over half.", "The remaining notes are on the crystal's structure and ground state.", "The gap of a halide in r²SCAN+rVV10 is typically 25 to 35% too narrow, by our tests.", "With spin–orbit coupling a gap in r²SCAN+rVV10 is usually too narrow, so it needn't be nearer the real one than the gap without."], "structure": {"cell": {"a": 21.087, "b": 4.726, "c": 9.74, "beta": 105.74}, "sites": [["Rb", "2a", 0, 0, 0], ["Rb", "4i", 0.3309, 0, 0.6656], ["Na", "4i", 0.3357, 0, 0.1696], ["Li", "2c", 0, 0, 0.5], ["I", "4i", 0.153, 0, 0.5986], ["I", "4i", 0.1752, 0, 0.0634], ["I", "4i", 0.4944, 0, 0.2798]], "relaxed_in": "r²SCAN+rVV10", "starting_structure": "a calculated one from the Alexandria database"}, "values": {"sites": {"Rb1": {"Vzz_1e21_V_per_m2": -2.21, "asymmetry": 0.44, "isotope": "87Rb", "quadrupole_coupling_size_MHz": 7.12, "highest_NQR_line_MHz": 3.67}, "Rb2": {"Vzz_1e21_V_per_m2": -2.54, "asymmetry": 0.23, "isotope": "87Rb", "quadrupole_coupling_size_MHz": 8.2, "highest_NQR_line_MHz": 4.13}, "Na": {"Vzz_1e21_V_per_m2": 0.181, "asymmetry": 0.26, "isotope": "23Na", "quadrupole_coupling_size_MHz": 0.455, "highest_NQR_line_MHz": 0.23}, "Li": {"Vzz_1e21_V_per_m2": 0.019, "asymmetry": 0.2, "isotope": "7Li", "quadrupole_coupling_size_MHz": 0.018, "highest_NQR_line_MHz": 0.009}, "I1": {"Vzz_1e21_V_per_m2": 2.78, "asymmetry": 0.11, "Vzz_axis": "towards a neighbouring Li", "isotope": "127I", "quadrupole_coupling_size_MHz": 46.2, "highest_NQR_line_MHz": 13.8}, "I2": {"Vzz_1e21_V_per_m2": 0.95, "asymmetry": 0.64, "Vzz_axis": "at 59° to its shortest bond (to Na)", "isotope": "127I", "quadrupole_coupling_size_MHz": 15.8, "highest_NQR_line_MHz": 4.44}, "I3": {"Vzz_1e21_V_per_m2": -2.53, "asymmetry": 0.62, "Vzz_axis": "towards a neighbouring Na", "isotope": "127I", "quadrupole_coupling_size_MHz": 42.1, "highest_NQR_line_MHz": 11.9}}}, "ground_state": {"method": "r²SCAN+rVV10", "program": "dft", "energy_above_hull_meV_per_atom": 37, "magnetic_order": "none"}, "notes_on_the_results": {"notes": ["By Löwdin's projections, I1's p orbital along the axis of Vzz holds 1.90 electrons, and the two across it 1.91 each on average; I2's p orbital along the axis of Vzz holds 1.91 electrons, and the two across it 1.91 each on average; I3's p orbital along the axis of Vzz holds 1.91 electrons, and the two across it 1.91 each on average. These counts move charge from anions to cations, so they compare only between sites with like neighbours, and to about 0.03 electron. In our tests an imbalance of under 0.2 electron followed the gradient poorly."]}, "run_times": {"this_property": ["r²SCAN+rVV10 single point with electric field gradients (12 atoms, 96 k-points): 15 s on 16 vCPUs (Intel Xeon).", "r²SCAN+rVV10 single point (12 atoms, 96 k-points): 23 s on 16 vCPUs (Intel Xeon).", "Together these used 10 vCPU-minutes."]}}